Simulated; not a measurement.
{"formula": "K2PdBr2Cl2", "space_group": "Cmmm", "property": "Bader charges", "method": {"name": "r²SCAN+rVV10, with Bader's analysis of the density", "program": "our DFT code", "known_error": "In our tests on over 100 crystals, our DFT code's and VASP's mean charges of an element differed by 0.01 e in the median, and by about 0.3 e at most, in perchlorates, where our DFT code's match a calculation with all the electrons."}, "notes": ["A Bader charge is not an oxidation state: in a salt it's usually smaller, and in an alloy it also counts how the atoms share the space.", "Our own script averages the atoms' charges, and gives any maximum of the density on a bond between two like atoms of a non-metal or metalloid to those atoms.", "The remaining notes are on the crystal's structure and ground state.", "In our tests on compounds of Rh, Ir, Pd, Pt or Au with oxygen or a halogen, the gap in r²SCAN+rVV10 was typically 30 to 50% narrower than HSE06's, which may itself be too wide."], "structure": {"cell": {"a": 9.521, "b": 10.661, "c": 4.12}, "sites": [["K", "4e", 0.25, 0.25, 0], ["Pd", "2c", 0.5, 0, 0.5], ["Br", "4h", 0.2419, 0, 0.5], ["Cl", "4j", 0, 0.2828, 0.5]], "relaxed_in": "r²SCAN+rVV10", "starting_structure": "a calculated one, made by putting other elements into a structure from the Materials Project or the Crystallography Open Database and relaxing it with the learned potential PET-OMat"}, "values": {"mean_charges_e": {"K": 0.85, "Pd": 0.53, "Br": -0.52, "Cl": -0.61}, "mean_basin_volumes_Å3": {"K": 20.6, "Pd": 22.1, "Br": 37.7, "Cl": 30.5}}, "ground_state": {"method": "r²SCAN+rVV10", "program": "our DFT code", "energy_above_hull_meV_per_atom": 0, "magnetic_order": "none"}, "notes_on_the_results": {"notes": ["The basins leave out 4% of the cell, where the density is under 0.001 electrons per bohr³."]}, "run_times": {"this_property": ["Our DFT code, r²SCAN+rVV10 single point with Bader charges (7 atoms, 192 k-points): 24 s on 4 vCPUs (Intel Xeon)."]}}